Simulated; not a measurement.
{"formula": "Na4TlCl5", "space_group": "Immm", "property": "relaxed structure and formation energy", "method": {"name": "r²SCAN+rVV10", "program": "our DFT code"}, "notes": ["A learned potential took the relaxation's first steps, and DFT finished it. No distortion of lower symmetry was looked for, except any that an order of spins or orbitals brings, so the crystal may be unstable against one.", "The values with spin–orbit coupling rest on a further run, with no atom moved. All the others leave it out. In our tests on six compounds, our DFT code and VASP differed by 0.01 eV per atom on average in the coupling's effect on the formation energy.", "The hull is built from a list of measured and predicted phases of these elements, in the same method. Most of those were relaxed by a learned potential and then loosely by DFT, which in a few left the potential's cell as it was.", "Without spin–orbit coupling, which lowers free atoms of Tl, Pb, Bi and Po, the cohesive energy is too high.", "A label such as Na1 counts that element's sites, in the structure's order.", "The formation energy is relative to bcc Na, hcp Tl and Cl₂ molecules.", "Our list of phases has no other structure of this formula, so none was compared.", "Without spin–orbit coupling, the gap in r²SCAN+rVV10 of a halide of Tl or Pb is typically about 10% too narrow.", "With spin–orbit coupling a gap in r²SCAN+rVV10 is usually too narrow, so it needn't be nearer the real one than the gap without."], "structure": {"cell": {"a": 3.986, "b": 5.883, "c": 20.561}, "sites": [["Na", "4i", 0, 0, 0.2075], ["Na", "4i", 0, 0, 0.3962], ["Tl", "2a", 0, 0, 0], ["Cl", "2d", 0.5, 0, 0.5], ["Cl", "4j", 0.5, 0, 0.1168], ["Cl", "4j", 0.5, 0, 0.3022]], "relaxed_in": "r²SCAN+rVV10", "before_relaxation": {"source": "a calculated one from the Alexandria database", "space_group": "Immm", "cell": {"a": 4.09, "b": 6.008, "c": 20.894}, "sites": [["Na", "4i", 0, 0, 0.2068], ["Na", "4i", 0, 0, 0.3955], ["Tl", "2a", 0, 0, 0], ["Cl", "2d", 0.5, 0, 0.5], ["Cl", "4j", 0.5, 0, 0.1162], ["Cl", "4j", 0.5, 0, 0.3019]]}}, "values": {"formation_energy_eV_per_atom": -1.918, "energy_above_hull_meV_per_atom": 43, "cohesive_energy_eV_per_atom": 3.26, "band_gap_eV": 3.3, "gap_is_direct": false, "least_direct_gap_eV": 3.32, "density_g_per_cm3": 3.26, "volume_Å3_per_atom": 24.1, "magnetic_order": "none", "formation_energy_with_spin_orbit_eV_per_atom": -1.901, "band_gap_with_spin_orbit_eV": 3.04, "least_direct_gap_with_spin_orbit_eV": 3.06, "dimensions_of_bonding": 3, "is_polar": false, "nearest_neighbours_Å": {"Na–Cl": 2.73, "Tl–Cl": 2.94}, "neighbours": {"Na1": "6 Cl (2 at 2.73, 2 at 2.79 and 2 at 2.95 Å) [NaCl₆ octahedron, angles 87 to 94°]", "Na2": "6 Cl (2 at 2.78, 2 at 2.92 and 2 at 2.95 Å) [NaCl₆ octahedron, angles 86 to 94°]", "Tl": "6 Cl (2 at 2.94 and 4 at 3.12 Å) [TlCl₆ octahedron, angles 79 to 101°]", "Cl1": "4 Na at 2.92 Å and 2 Tl at 2.94 Å", "Cl2": "4 Na (2 at 2.73 and 2 at 2.95 Å) and 2 Tl at 3.12 Å", "Cl3": "6 Na (2 at 2.78, 2 at 2.79 and 2 at 2.95 Å)"}, "shortest_distances_of_other_pairs_Å": {"Na–Na": 3.88, "Tl–Tl": 3.99}, "lowest_mixture_of_other_formulas": [{"formula": "NaCl", "space_group": "Fm-3m", "share_of_atoms": 0.8, "formation_energy_eV_per_atom": -2.147, "structure_is_from": "the Materials Project"}, {"formula": "TlCl", "space_group": "Pm-3m", "share_of_atoms": 0.2, "formation_energy_eV_per_atom": -1.214, "structure_is_from": "the Materials Project"}], "energy_above_that_mixture_meV_per_atom": 43}, "notes_on_the_results": {"notes": ["Through its 6 Cl, Na1 shares edges with 11 Na and 1 Tl, and corners with 4 Na (Na–Cl–Na 172 to 180°) and 2 Tl. Through its 6 Cl, Na2 shares edges with 8 Na and 4 Tl, and corners with 6 Na (Na–Cl–Na 170 to 180°). Through its 6 Cl, Tl shares edges with 10 Na and 2 Tl, and corners with 4 Na and 2 Tl (Tl–Cl–Tl 180°).", "The relaxed crystal is itself among the listed phases, one from Alexandria.", "No moments survive from a start with parallel spins.", "The band gap is indirect, from a point near k = (0.3, 0.5, 0.5) to the zone-boundary point k = (0.5, 0.5, 0). The least direct gap lies at the zone-boundary point k = (0.5, 0.5, 0). Here k is in the reciprocal axes of the conventional cell."], "on_the_method": {"known_error": "On compounds with a large volume per atom in our tests, it missed measured formation enthalpies by 0.06 eV per atom and volumes by 1.7% on average. Its competing phases and elements may have used any of our builds. Put on one zero, their energies agreed within 0.13 meV per atom in nine of ten, but about one magnetic run in fifty ended in another state."}}, "run_times": {"relaxation_and_ground_state": ["The learned potential PET-MAD, first guess at the structure, which DFT may not use (10 atoms): 8 s on 4 vCPUs (Intel Xeon).", "Our DFT code, r²SCAN+rVV10 single point, 2 runs (10 atoms): 5 s (25 k-points) and 11 s (40 k-points, spin-polarised) on 4 vCPUs (Intel Xeon).", "Our DFT code, r²SCAN+rVV10 relaxation (10 atoms, 40 k-points, 6 steps): 9 s on 4 vCPUs (Intel Xeon).", "Our DFT code, r²SCAN+rVV10 relaxation (10 atoms, 160 k-points, 2 steps): 3 s on 16 vCPUs (AMD EPYC).", "Our DFT code, r²SCAN+rVV10 single point with band energies (10 atoms, 40 k-points, bands at 60 k-points): 3 s on 16 vCPUs (AMD EPYC).", "Our DFT code, r²SCAN+rVV10 single point with band energies (10 atoms, 40 k-points, bands at 14 k-points): 7 s on 4 vCPUs (Intel Xeon).", "Our DFT code, r²SCAN+rVV10+SOC single point with band energies, 2 runs (10 atoms, 25 k-points): 5 s (with a search for the band edges over many further k-points) and 6 s (bands at 10 k-points) on 16 vCPUs.", "Together these used 7.2 vCPU-minutes."]}}